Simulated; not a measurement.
{"material": "amorphous As₄₅Ge₂₀Se₃₅", "nominal_atomic_percent": {"As": 45.0, "Ge": 20.0, "Se": 35.0}, "how_its_cells_were_made": "A learned potential (a NEP) cooled 6 melts of about 100 atoms (starting temperature 1200 K) at 0.7 K/ps, under 0.3 GPa, and another, PET-MAD, annealed them. VASP, in r²SCAN+rVV10 without spin, then relaxed each glass's atoms and volume at 0 K. The melts were cooled under a load, which was chosen to bring six trial glasses near their measured densities. So fast a quench leaves more disorder than a real glass has, and the composition may really crystallise or unmix.", "cell": "Number 3 of 6. One cell's values scatter about the glass's.", "atoms_in_the_cell": {"As": 44, "Ge": 20, "Se": 34}, "structure": {"method": "A learned potential's quench, last relaxed in r²SCAN+rVV10 by our DFT code.", "cubic_cell_side_angstrom": 13.808, "positions_angstrom": {"As": [[12.66, 10.51, 10.05], [0.65, 4.97, 0.91], [8.82, 3.44, 0.35], [11.09, 5.18, 1.44], [12.76, 0.7, 7.17], [0.98, 6.81, 2.55], [6.67, 8.18, 0.38], [7.21, 13.01, 2.48], [7.06, 4.54, 12.78], [6.42, 12.54, 10.15], [13.64, 10.21, 3.53], [11.18, 7.09, 3.06], [8.02, 9.84, 1.62], [11.23, 13.12, 5.77], [1.82, 3.08, 6.48], [13.36, 12.24, 0.67], [5.0, 7.52, 2.17], [0.94, 13.27, 6.32], [6.42, 10.8, 3.25], [13.14, 6.24, 4.31], [0.55, 0.83, 4.23], [12.84, 3.56, 2.24], [10.97, 12.2, 1.21], [10.33, 10.48, 9.17], [5.46, 9.72, 8.67], [12.99, 8.44, 1.99], [9.37, 13.68, 7.3], [3.75, 11.05, 7.46], [5.5, 2.81, 12.21], [7.16, 12.84, 6.52], [10.08, 11.72, 12.76], [13.3, 2.61, 5.6], [2.41, 0.51, 8.11], [13.69, 10.99, 7.84], [2.29, 10.89, 0.7], [7.82, 11.63, 13.69], [1.82, 5.16, 7.86], [12.6, 6.16, 13.56], [2.38, 3.81, 9.86], [2.56, 12.18, 9.38], [13.45, 8.43, 5.42], [4.18, 12.74, 11.15], [0.57, 12.71, 12.05], [12.34, 2.81, 10.02]], "Ge": [[4.27, 7.51, 9.15], [1.86, 9.48, 7.65], [12.68, 6.39, 7.7], [11.31, 10.9, 6.89], [6.81, 1.06, 10.96], [0.89, 1.82, 9.74], [2.73, 1.76, 3.6], [7.78, 10.78, 5.37], [8.49, 3.03, 2.86], [5.14, 4.27, 9.96], [7.54, 6.07, 2.93], [5.36, 2.09, 1.07], [12.81, 4.93, 11.39], [13.0, 9.89, 13.79], [8.99, 4.99, 10.97], [7.98, 2.61, 8.52], [10.21, 7.97, 9.27], [10.64, 0.79, 1.14], [4.51, 10.22, 11.59], [6.37, 0.24, 4.5]], "Se": [[4.92, 6.45, 11.18], [4.01, 0.13, 4.85], [1.29, 1.18, 12.05], [12.52, 2.06, 0.34], [10.91, 9.41, 12.76], [8.45, 7.49, 10.74], [10.06, 10.06, 4.95], [7.66, 4.91, 8.84], [5.21, 13.45, 1.25], [2.21, 10.12, 3.0], [5.45, 5.14, 2.18], [10.31, 7.01, 7.14], [7.1, 10.56, 11.61], [9.1, 4.9, 4.27], [7.23, 9.09, 7.07], [6.4, 2.56, 4.01], [2.73, 4.01, 4.48], [9.08, 1.74, 10.43], [4.48, 10.12, 0.27], [1.31, 9.12, 13.07], [1.96, 8.04, 5.75], [12.43, 7.14, 10.12], [9.2, 2.14, 6.58], [6.43, 7.77, 4.12], [2.85, 2.05, 1.28], [10.2, 1.46, 3.39], [1.39, 5.11, 11.57], [2.03, 8.2, 9.62], [5.9, 1.43, 8.65], [12.57, 12.91, 10.52], [8.57, 1.1, 13.77], [4.15, 5.82, 7.39], [11.85, 4.01, 8.07], [8.57, 6.73, 0.86]]}}, "density": {"method": "The volume that VASP's r²SCAN+rVV10 gave after the learned potential's quench.", "known_error": "It was about 4% under the measured density in 32 chalcogenide glasses and films.", "g_per_cm3": 4.69}, "thermal_conductivity": {"method": "Calculated by the harmonic theory of Allen and Feldman, in r²SCAN+rVV10 without spin, by our plane-wave PAW DFT code. That relaxed the cell's atoms again at its volume, to 0.003 eV/Å, and found its force constants by perturbation theory, at 300 eV and Γ. They were interpolated to 4×4×4 wavevectors, with the long-ranged forces of the Born charges. A mode's diffusivity sums its couplings to the others by the heat flux, and we gave that sum's delta function a Gaussian's standard deviation of 0.44 meV, which is four spacings of the lower half of the modes. The modes have Bose–Einstein statistics, and the structure is frozen at every temperature. Anharmonicity, the long free paths of sound waves, any electrons' heat and a film's interfaces are left out.", "known_error": "It usually reads low, and it failed its check on changes. For about 35 chalcogenide glasses and films at room temperature, it gave a median of about 0.75 of the measured value, and 0.6 to 1.15 for eight in ten. Most bulk selenides read about 0.7, as did Ge₂Sb₂Te₅, the best-measured film, while one laboratory's films and two Te-rich glasses mostly read high. It followed the changes among bulk Ge–Ga–Se glasses, but among like tellurides it did worse than assuming none. Other temperatures are unchecked, and many such glasses soften or crystallise below 600 K.", "at_300_k_w_per_m_k": 0.18, "along_x_y_and_z_at_300_k_w_per_m_k": [0.17, 0.216, 0.154], "by_temperature_w_per_m_k": {"100 K": 0.16, "150 K": 0.171, "200 K": 0.176, "250 K": 0.179, "300 K": 0.18, "400 K": 0.181, "500 K": 0.182, "600 K": 0.182}}, "dielectric_response": {"method": "Perturbation theory in r²SCAN+rVV10 by our DFT code, on one shifted k-point, with the ions' part from the harmonic modes at Γ. One soft mode can dominate that part in a cell.", "known_error": "These weren't checked against measurements, and defect levels in a quenched cell's gap can inflate them. In 99 chalcogenide cells the electronic constant was a median 6% above that of a method in VASP, and the static one 9%. In this cell, the program warned that the k-points may be too few for this response.", "electronic_dielectric_constant": 11.8, "static_dielectric_constant": 15.7, "mean_born_charges_e": {"As": 0.28, "Ge": 2.2, "Se": -1.65}}, "run_times": ["r²SCAN+rVV10 relaxation, perturbation theory with a field and Allen–Feldman sums in our DFT code (98 atoms): 956 s on 16 vCPUs (AMD EPYC)."]}